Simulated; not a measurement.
{"property": "energy of a planar fault", "host": "ZnSe", "host_structure": "zinc-blende", "fault": "coherent twin boundary on (1 1 1)", "condition": "+3% of normal strain", "series": ["The coherent twin boundary on (1 1 1) in zinc-blende ZnSe, by normal strain"], "definition": "The energy is the excess over the perfect crystal, for each unit of the fault's area. The twin is a rotated one, which keeps the crystal's polarity. The strain lies along the normal, with the plane's lattice held. Every functional's energy is at r²SCAN's constant normal stress, and counts the work done against that, which is most of the strain's effect, so their agreement on it says little.", "method": "r²SCAN, with plane waves and PAW, in a periodic cell of 40 atoms with no vacuum, and two boundaries in its 67 Å. The stacking defines the structure, so none was searched for. The atoms and the cell relaxed along the normal, keeping the threefold symmetry. The plane waves faded out smoothly about a cutoff of 450 eV, with Gaussian smearing of 0.01 eV, and energies are taken to zero width. It was relaxed on 7×7×1 k-points, and its energy is on 12×12×1. The DFT code's search for lower electronic states ran on each final structure, and included magnetic ones. HSE06, PBEsol and LDA repeated it as single points on r²SCAN's structures, at 300, 300 and 300 eV. The structures were scaled by 0.994 for PBEsol and 0.983 for LDA, which brings the pure host to that functional's own volume. HSE06 took the coarser mesh, and its energies add r²SCAN's change from that to the finer one. TASK gave band edges alone. There is no spin–orbit coupling, and no vibration or temperature. Neighbours are listed out to 2.99 Å, or to 1.22 times the nearest one's distance if that is more.", "known_errors": "Against measured intrinsic, I2 and single Shockley faults in 20 semiconductors, the median error was 10% (6 mJ/m²) in r²SCAN, 11% in HSE06, 18% in PBEsol and 29% in LDA. r²SCAN missed by a factor of 1.7 to 4.6 in ZnO, where it was low, and in GaN, InN, BeO, ZnS and ZnSe, where it was high. Other stackings' energies weren't checked. Cells half as long again moved 14 faults' energies by 1.2 mJ/m² (0.5%) on average, and at most by 9 (2.5%). The effect of strain or of carriers hasn't been checked against measurements.", "fault_energy_mJ_per_m2": {"r2SCAN": 6.0, "HSE06": 4.2, "PBEsol": 6.5, "LDA": 7.7}, "agreement": "The methods agree on the sign. They span 3.5, or 57% of their mean size.", "band_edges": {"about": "These are one-electron levels of the repeated cell, with no exciton. Each shift is from the perfect crystal's edge, aligned by the atoms' potentials midway between faults, and a narrowing over the gap means that the bands overlap. r²SCAN looked for the edges at the crystal's valleys and along lines of the plane's zone, and the other functionals took its best k-points, which are in the cell's first two reciprocal vectors. A share is a level's within 4 Å of a fault's middle, where 20% of the atoms lie. A level that the fault binds weakly or repels depends on the faults' spacing, and on the field that their steps of potential leave between them. A shift away from the gap comes from the repetition, and a lone fault has none. Against 12 measured falls of an exciton's energy at stacking faults, HSE06's narrowing had a median error of 23% (0.03 eV). It was within 15% for six of seven faults in 4H-SiC and 78% too large for the (4,1) fault, and 31 to 52% too small in GaN, ZnO and GaAs. Other boundaries' levels weren't checked. Cells half as long again moved five narrowings by 0.02 eV (14%) on average, and more than doubled 3C-SiC's, which is polar.", "HSE06": {"perfect_gap_eV": 2.215, "narrowing_eV": -0.002, "last_filled_level": {"shift_eV": 0.003, "share_near_a_fault": 0.23, "k_in_the_plane": [0.0, 0.0]}, "first_empty_level": {"shift_eV": 0.005, "share_near_a_fault": 0.19, "k_in_the_plane": [0.0, 0.0]}}, "r2SCAN": {"perfect_gap_eV": 1.679, "narrowing_eV": -0.002, "last_filled_level": {"shift_eV": 0.003, "share_near_a_fault": 0.23, "k_in_the_plane": [0.0, 0.0]}, "first_empty_level": {"shift_eV": 0.005, "share_near_a_fault": 0.19, "k_in_the_plane": [0.0, 0.0]}}, "TASK": {"perfect_gap_eV": 2.736, "narrowing_eV": -0.004, "last_filled_level": {"shift_eV": 0.003, "share_near_a_fault": 0.22, "k_in_the_plane": [0.0, 0.0]}, "first_empty_level": {"shift_eV": 0.006, "share_near_a_fault": 0.18, "k_in_the_plane": [0.0, 0.0]}}, "agreement_on_the_narrowing": "Every method is within 0.01 of zero."}, "rise_in_an_electron's_potential_energy_across_the_fault_towards_the_cation_face_eV": {"r2SCAN": 0.005, "HSE06": 0.007, "PBEsol": 0.003, "LDA": -0.001}, "at_the_fault_r2SCAN": {"energy_for_each_cell_of_the_plane_meV": 5.2, "area_of_that_cell_ang2": 13.9, "on_the_coarser_mesh_mJ_per_m2": 5.9, "expansion_along_the_normal_ang": 0.008, "layers_by_cubic_or_hexagonal_stacking": "ccccchccccccccchcccc", "nearest_inequivalent_atoms": [{"element": "Zn", "height_ang": -4.62, "stacking": "cubic", "neighbours_ang": "3 Se at 2.472, 1 Se at 2.498", "bader_charge_e": 0.84}, {"element": "Se", "height_ang": -2.13, "stacking": "cubic", "neighbours_ang": "3 Zn at 2.473, 1 Zn at 2.498", "bader_charge_e": -0.84}, {"element": "Zn", "height_ang": -1.25, "stacking": "hexagonal", "neighbours_ang": "3 Se at 2.473, 1 Se at 2.504", "bader_charge_e": 0.84}, {"element": "Se", "height_ang": 1.25, "stacking": "hexagonal", "neighbours_ang": "3 Zn at 2.472, 1 Zn at 2.504", "bader_charge_e": -0.84}, {"element": "Zn", "height_ang": 2.12, "stacking": "cubic", "neighbours_ang": "3 Se at 2.472, 1 Se at 2.498", "bader_charge_e": 0.84}, {"element": "Se", "height_ang": 4.62, "stacking": "cubic", "neighbours_ang": "3 Zn at 2.472, 1 Zn at 2.498", "bader_charge_e": -0.84}, {"element": "Zn", "height_ang": 5.49, "stacking": "cubic", "neighbours_ang": "3 Se at 2.472, 1 Se at 2.499", "bader_charge_e": 0.84}]}, "perfect_crystal_r2SCAN": {"space_group": "F-43m (216)", "unstrained_cell_to_which_the_indices_refer": {"a_ang": 5.667, "b_ang": 5.667, "c_ang": 5.667, "alpha": 90.0, "beta": 90.0, "gamma": 90.0}, "bulk_modulus_at_fixed_shape_and_sites_GPa": 65, "unstrained_gap_eV": 1.88, "stress_xx_yy_zz_GPa_tension_positive": [1.0, 1.0, 3.4], "atoms": [{"element": "Se", "neighbours_ang": "3 Zn at 2.472, 1 Zn at 2.499", "bader_charge_e": -0.84}, {"element": "Zn", "neighbours_ang": "3 Se at 2.472, 1 Se at 2.499", "bader_charge_e": 0.84}]}, "structure_r2SCAN": {"space_group": "P6_3mc (186)", "cell_ang": [[4.007, 0.0, 0.0], [2.003, 3.47, 0.0], [0.0, 0.0, 67.412]], "atoms_ang": ["Zn 0.000 0.000 -0.008", "Se 0.000 0.000 2.491", "Zn 4.007 2.313 3.362", "Se 4.007 2.313 5.860", "Zn 2.003 1.157 6.732", "Se 2.003 1.157 9.230", "Zn 0.000 0.000 10.101", "Se 0.000 0.000 12.600", "Zn 4.007 2.313 13.471", "Se 4.007 2.313 15.969", "Zn 2.003 1.157 16.844", "Se 2.003 1.157 19.348", "Zn 4.007 2.313 20.220", "Se 4.007 2.313 22.718", "Zn 0.000 0.000 23.589", "Se 0.000 0.000 26.087", "Zn 2.003 1.157 26.958", "Se 2.003 1.157 29.457", "Zn 4.007 2.313 30.328", "Se 4.007 2.313 32.827", "Zn 0.000 0.000 33.698", "Se 0.000 0.000 36.197", "Zn 2.003 1.157 37.068", "Se 2.003 1.157 39.566", "Zn 4.007 2.313 40.438", "Se 4.007 2.313 42.936", "Zn 0.000 0.000 43.807", "Se 0.000 0.000 46.306", "Zn 2.003 1.157 47.177", "Se 2.003 1.157 49.675", "Zn 4.007 2.313 50.550", "Se 4.007 2.313 53.054", "Zn 2.003 1.157 53.926", "Se 2.003 1.157 56.424", "Zn 0.000 0.000 57.295", "Se 0.000 0.000 59.793", "Zn 4.007 2.313 60.664", "Se 4.007 2.313 63.163", "Zn 2.003 1.157 64.034", "Se 2.003 1.157 66.533"]}, "run_times": ["r²SCAN relaxation of the perfect crystal, in the DFT code (2 atoms): 9 s on 8 vCPUs (AMD EPYC).", "r²SCAN relaxation of a fault, with single points of it and of the perfect crystal, in the DFT code (40 atoms): 807 s on 16 vCPUs (AMD EPYC 9755).", "HSE06 single points on r²SCAN's structures, in the DFT code (40 atoms): 1,177 s on 16 vCPUs (Intel Xeon).", "PBEsol search for the perfect crystal's volume, in the DFT code (2 atoms): 4 s on 8 vCPUs (AMD EPYC).", "PBEsol single points on r²SCAN's structures, in the DFT code (40 atoms): 204 s on 16 vCPUs (Intel Xeon).", "LDA search for the perfect crystal's volume, in the DFT code (2 atoms): 4 s on 8 vCPUs (AMD EPYC).", "LDA single points on r²SCAN's structures, in the DFT code (40 atoms): 155 s on 16 vCPUs (AMD EPYC).", "TASK single points on r²SCAN's structures, in the DFT code (40 atoms): 728 s on 16 vCPUs (Intel Xeon 6975P-C)."]}